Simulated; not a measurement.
{"formula": "Mg2Si", "space_group": "Fm-3m", "property": "point defect", "of": {"defect": "C on Si's site"}, "method": {"name": "HSE06 supercell at one k-point, with the atoms relaxed from where r²SCAN left them after a search in PBEsol, and corrected for its size, with r²SCAN's changes of energy in a larger supercell of 108 atoms", "program": "VASP 6.6.1, with our DFT code for the band gap and the permittivities, and pydefect 0.10.1 for the correction", "known_error": "This sort of defect wasn't checked systematically, but donors' levels deeper than 0.1 eV were 0.3 eV from measured ones on average, and anion vacancies' 0.5 eV; those tests had no larger supercell and no relaxation in the hybrid."}, "notes": ["Charges from +2 to −2 were calculated, in a supercell of 48 atoms whose images lie 11.0 Å apart. There, at one mean-value k-point, away from Γ, VASP relaxed twelve defect structures with PBEsol, and then, with r²SCAN, the best at each charge that the defect held. A relaxation stops, often at its first step in the second functional, once it is predicted to gain under 4 meV more in the first or 8 meV in the second, and that gain is counted. One that runs out of steps may have up to 50 meV left. The size correction (after Kumagai and Oba) uses a static permittivity of 19.7.", "An electron that might trap itself beside it wasn't sought. Only the nearest neighbours are listed, so longer bonds may be left out."], "caution": "The crystal's structure or ground state is in some doubt; see the notes after the results.", "structure": {"cell": {"a": 6.338}, "sites": [["Mg", "8c", 0.25, 0.25, 0.25], ["Si", "4a", 0, 0, 0]], "relaxed_in": "r²SCAN", "starting_structure": "a measured one from the Crystallography Open Database"}, "values": {"host_band_gap_eV": 0.56, "stable_charges": [0], "transition_levels": []}, "ground_state": {"method": "r²SCAN", "program": "our DFT code", "energy_above_hull_meV_per_atom": 0, "magnetic_order": "none"}, "notes_on_the_results": {"notes": ["VASP then relaxed the perfect cell and one of the defect's structures in HSE06, on the same lattice. The perfect cell's atoms hardly moved. The valence-band top is the perfect cell's highest level, moved by r²SCAN's step from its k-point to the true top, and the gap of 0.6 eV is HSE06's by our DFT code.", "With r²SCAN, VASP also relaxed the states that are stable or nearly so in a larger supercell, of 108 atoms whose images lie 14.2 Å apart, and corrected them likewise. That changed their energies by −0.01 eV at 0. HSE06 wasn't run in that cell, and its energies at those charges are given the same changes.", "The defect is neutral at every Fermi level, with no level found in the gap. No positive state was found to be stable in the gap. No negative state was found to be stable in the gap.", "Counting from the valence-band top, the study from r²SCAN's energies, in the same gap, has no level in the gap.", "At a charge of 0, it has 8 Mg at 2.54 to 2.58 Å, where Si had 8 Mg at 2.74 Å.", "The defect's own relaxation in HSE06 gained 0.00 eV at 0.", "The remaining notes are on the crystal's structure and ground state.", "In r²SCAN, a gap as narrow as this crystal's is often half the real one, or less."]}, "run_times": {"this_property": ["Our DFT code, r²SCAN single point (3 atoms, 5×5×5 k-mesh): 4 s on 4 vCPUs (AMD EPYC).", "Our DFT code, HSE06 single point with band energies (3 atoms, 6×6×6 k-mesh, bands at 1 k-point): 7 s on 16 vCPUs (AMD EPYC).", "Our DFT code, r²SCAN single point with band energies (3 atoms, 7×7×7 k-mesh, bands at 4 k-points): 4 s on 4 vCPUs (AMD EPYC).", "Our DFT code, r²SCAN DFPT Γ-point phonons, permittivity and Born charges with their ground state (3 atoms, 6×6×6 k-mesh, 9×9×9 k-mesh for the density and further k-points of its own for the field's response): 16 s on 4 vCPUs (AMD EPYC).", "pydefect, finite-size charge corrections, 11 runs: 2 to 3 s each on 4 vCPUs (AMD EPYC), summing to 31 s.", "Its runs, timed or not, include those on the perfect crystal, and the semilocal search for the defect's structures."]}}